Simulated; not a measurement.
{"formula": "TmRu4B4", "space_group": "I4_1/acd", "property": "optical response and colour of a metal", "method": {"name": "r²SCAN", "program": "our DFT code", "known_error": "In our tests on 21 metals, its reflectance near 633 nm missed the measured one by 4 percentage points in the median, but by 19 to 28 in copper, TiN and AuAl₂, and in an earlier test by 38 in VN."}, "notes": ["The spectrum is that of independent particles, without local fields or spin–orbit coupling. The free electrons' damping isn't calculated, but taken as 0.1 eV. The transitions between bands are smeared by 0.1 eV, and their lifetimes, which would smooth peaks and dips, are left out.", "A reflectance is a flat surface's at normal incidence, and the colour is that of its mirror reflection in daylight. They and ε are means over polarisations. The film is free-standing and has that mean ε, and the sunlight is AM1.5G. The sphere is far smaller than the wavelength, and a value for a range is a mean over photon energy.", "The 4f electrons of Tm are held in the core, so every transition from or to them is missing.", "The lowest plasmon is taken as the first energy at which ε₁ rises through zero with an ε₂ under 2, or under 5 if that zero is sharp. The strongest peak of energy loss can lie far higher. Over 8 eV ε₁ often grazes zero, so the plasmon can be many eV wide, and another zero could have counted. Its energy hasn't been tested against measurement.", "The remaining notes are on the crystal's structure and ground state.", "Tm is calculated as trivalent, with its 4f electrons held in the core, so their moment and levels are left out. Its PAW file is pslibrary's, regenerated with an added f projector that was set by agreement with VASP."], "caution": "The crystal's structure or ground state is in some doubt; see the notes after the results.", "structure": {"origin_choice": 2, "cell": {"a": 7.414, "c": 14.953}, "sites": [["Tm", "8b", 0, 0.25, 0.125], ["Ru", "32g", 0.1151, 0.1004, 0.4366], ["B", "32g", 0.1398, 0.0824, 0.2937]], "relaxed_in": "r²SCAN", "starting_structure": "a calculated one from the Materials Project"}, "values": {"unscreened_plasma_energy_of_free_electrons_eV": 2.14, "least_unscreened_plasma_energy_over_polarisations_eV": 1.83, "polarisation_of_plasmon_and_onset": "across c", "lowest_plasmon_eV": 23.61, "interband_onset_eV": null, "reflectance_percent": {"450 nm": 53, "550 nm": 56, "633 nm": 56, "650 nm": 56}, "permittivity_at_633_nm": {"ε1": 6.6, "ε2": 29}, "interband_ε2": {"0.5 eV": 35, "0.75 eV": 20, "1 eV": 30, "1.25 eV": 35, "1.5 eV": 31, "2 eV": 28, "3 eV": 18, "5 eV": 8.5}, "colour_CIELAB": {"L*": 79, "a*": -1, "b*": 3, "C*": 3}, "sunlight_absorbed_by_an_opaque_piece_percent": 44, "daylight_through_a_10_nm_film_percent": 17, "width_of_hyperbolic_range_eV": 0.0, "absorption_of_a_small_sphere_in_water_um2_per_um3": {"400 to 700 nm": 11, "700 to 1350 nm": 3.4}, "mean_interband_ε2_from_800_to_2500_nm": 29}, "ground_state": {"method": "r²SCAN", "program": "our DFT code", "energy_above_hull_meV_per_atom": 0, "magnetic_order_without_4f_moments": "none"}, "notes_on_the_results": {"notes": ["The free electrons' plasma energy is 2.14 eV (2.3 across c and 1.8 along c). The plasmon is given for light polarised across c, where the crystal conducts best. That polarisation's ε₁ first rises through zero at 0.58 eV, but with an ε₂ of 23 that is too damped to count as a plasmon. The lowest zero that is sharp, or has little loss, is the plasmon at 23.61 eV.", "Up to 8 eV, the mean ε₂ of the transitions between bands has a local peak of 36 at 1.2 eV. For light polarised across c, the ε₂ of the transitions between bands is already over 1 at 0.3 eV, the lowest energy that is looked at, so no onset is given. A clear window, in which it stays under 1 just above the plasmon, is looked for only where the plasmon lies under 5 eV.", "At 633 nm, depending on the polarisation, it reflects 54% across c and 60% along c, a contrast of 5 points by the unrounded values.", "The absorption of a small sphere of it in water has no strong, clear peak between 0.5 and 5 eV, but rises to 47 μm² per μm³ by 5 eV. The sphere's plasmon needs ε₁ near −3.5 and a small ε₂.", "From 2.34 eV to 3.07 eV, ε₁ is negative for one polarisation and positive for another, and that is the widest of several such stretches. But to count as hyperbolic it has to be larger in size than ε₂ in both, and no such range is 0.05 eV wide. Within that stretch it comes nearest at 2.88 eV, where ε is 2.6 + 19i across c and −3.2 + 16i along c.", "The remaining notes are on the crystal's structure and ground state.", "Learned potentials relaxed some other structures of this formula and put them higher, and DFT didn't calculate them, so one may still be lower."]}, "run_times": {"this_property": ["Our DFT code, r²SCAN single point with independent-particle optics (36 atoms, 147 k-points, 409 bands, k·p interpolation between the k-points): 91 s on 16 vCPUs (AMD EPYC)."]}}